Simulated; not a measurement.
{"formula": "RbAg7Br12", "space_group": "Im-3", "property": "Bader charges", "method": {"name": "r²SCAN+rVV10, with Bader's analysis of the density", "program": "our DFT code", "known_error": "In our tests on over 100 crystals, our DFT code's and VASP's mean charges of an element differed by 0.01 e in the median, and by about 0.3 e at most, in perchlorates, where our DFT code's match a calculation with all the electrons."}, "notes": ["A Bader charge is not an oxidation state: in a salt it's usually smaller, and in an alloy it also counts how the atoms share the space.", "Our own script averages the atoms' charges, and gives any maximum of the density on a bond between two like atoms of a non-metal or metalloid to those atoms.", "Electrons between the atoms, as in an electride, count as an atom's unless the density has a maximum there.", "The remaining notes are on the crystal's structure and ground state.", "Without a U, r²SCAN+rVV10 can turn an insulating oxide or halide with moments into a metal.", "r²SCAN+rVV10 can give a metal moments that are too large, or that the real one lacks, and can choose the wrong order."], "caution": "The crystal's structure or ground state is in some doubt; see the notes after the results.", "structure": {"cell": {"a": 10.233}, "sites": [["Rb", "2a", 0, 0, 0], ["Ag", "6b", 0, 0.5, 0.5], ["Ag", "8c", 0.25, 0.25, 0.25], ["Br", "24g", 0, 0.1804, 0.3124]], "relaxed_in": "r²SCAN+rVV10", "starting_structure": "a calculated one from the Alexandria database"}, "values": {"mean_charges_e": {"Rb": 0.86, "Ag": 0.62, "Br": -0.43}, "mean_basin_volumes_Å3": {"Rb": 27.7, "Ag": 19.4, "Br": 31.0}}, "ground_state": {"method": "r²SCAN+rVV10", "program": "our DFT code", "energy_above_hull_meV_per_atom": 13, "magnetic_order": "ferromagnetic", "kind_of_order_is_decided_in_this_method": false}, "notes_on_the_results": {"notes": ["The remaining notes are on the crystal's structure and ground state.", "The magnetic order is undecided, since the lowest states are too close to rank with confidence."]}, "run_times": {"this_property": ["Our DFT code, r²SCAN+rVV10 single point with Bader charges (20 atoms, 6×6×6 k-mesh, spin-polarised): 54 s on 16 vCPUs (Intel Xeon)."]}}